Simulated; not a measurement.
{"formula": "Zr10MoBi5", "space_group": "I422", "property": "electric field gradients and quadrupole couplings", "method": {"name": "r²SCAN", "program": "dft", "known_error": "In our tests on 74 crystals, 83 quadrupole couplings of various elements lay typically 10% from the measured ones, and within 25% four times in five, though small ones can be far off."}, "notes": ["The gradients are for atoms at rest. Vzz is the tensor's principal value of largest size. A coupling is the size of eQVzz/h, for the isotope's tabulated quadrupole moment Q (Stone, IAEA, INDC(NDS)-0833, 2021, and for Bi arXiv:2503.19488). A site's number counts its element's sites in the structure's order. The gradients are calculated with harder PAW data than usual, which can change the gradients at elements other than Bi by about a tenth.", "Spin–orbit coupling is left out, which can move the gradients at and beside Bi. In our tests it moved some heavy elements' by next to nothing, and Bi's in Bi₂Se₃ by over half."], "caution": "Some of these results are doubtful; see the notes after them.", "structure": {"cell": {"a": 11.382, "c": 5.703}, "sites": [["Zr", "4c", 0, 0.5, 0], ["Zr", "16k", 0.0758, 0.2155, 0.7616], ["Mo", "2a", 0, 0, 0], ["Bi", "2b", 0, 0, 0.5], ["Bi", "8j", 0.3361, 0.8361, 0.25]], "relaxed_in": "r²SCAN", "starting_structure": "a calculated one, made by putting other elements into a structure from the Materials Project or the Crystallography Open Database and relaxing it with the learned potential PET-OMat"}, "values": {"sites": {"Zr1": {"Vzz_1e21_V_per_m2": -1.19, "asymmetry": 0.49, "isotope": "91Zr", "quadrupole_coupling_size_MHz": 5.08, "highest_NQR_line_MHz": 1.46}, "Zr2": {"Vzz_1e21_V_per_m2": -5.59, "asymmetry": 0.39, "isotope": "91Zr", "quadrupole_coupling_size_MHz": 23.8, "highest_NQR_line_MHz": 6.93}, "Mo": {"Vzz_1e21_V_per_m2": 7.39, "asymmetry": 0.0, "isotope": "95Mo", "quadrupole_coupling_size_MHz": 3.93, "highest_NQR_line_MHz": 1.18}, "Bi1": {"Vzz_1e21_V_per_m2": -8.9, "asymmetry": 0.0, "Vzz_axis": "along c (towards a neighbouring Mo)", "isotope": "209Bi", "quadrupole_coupling_size_MHz": 90.8, "highest_NQR_line_MHz": 15.1}, "Bi2": {"Vzz_1e21_V_per_m2": 30.8, "asymmetry": 0.81, "Vzz_axis": "at 62° to its shortest bond (to Zr)", "isotope": "209Bi", "quadrupole_coupling_size_MHz": 314, "highest_NQR_line_MHz": 49.5}}}, "ground_state": {"method": "r²SCAN", "program": "dft", "energy_above_hull_meV_per_atom": 18, "magnetic_order": "none"}, "notes_on_the_results": {"notes": ["By Löwdin's projections, Bi1's p orbital along the axis of Vzz holds 1.19 electrons, and the two across it 1.22 each on average; Bi2's p orbital along the axis of Vzz holds 1.21 electrons, and the two across it 1.26 each on average. These counts move charge from anions to cations, so they compare only between sites with like neighbours, and to about 0.03 electron. In our tests an imbalance of under 0.2 electron followed the gradient poorly.", "At Zr1, Zr2 and Mo, a coarser mesh of k-points may change the gradient by up to a quarter, or by 0.04 × 10²¹ V/m² where it is small.", "Where the asymmetry is near 1, Vzz's sign and axis say little."]}, "run_times": {"this_property": ["r²SCAN single point with electric field gradients, 2 runs (16 atoms, 800 eV cutoff): 55 s (320 k-points) and 97 s (648 k-points) on 16 vCPUs (AMD EPYC).", "r²SCAN single point (16 atoms, 320 k-points): 26 s on 16 vCPUs (AMD EPYC).", "Together these used 47 vCPU-minutes."]}}